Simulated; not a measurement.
{"material": "amorphous SiO₂/largely crystalline HfO₂ with an oxide layer of 50% Pr and 50% Ti, at 3.6×10¹⁴ cations/cm²", "family": "thinner and thicker dipole layers between amorphous silica and largely crystalline hafnia", "design": {"dopant": "Pr", "codopant": "Ti", "share": 50, "cations": 4}, "added_cations_1e14_per_cm2": {"Pr": 1.81, "Ti": 1.81}, "method": "Learned potentials made this structure. NEP89 quenched the two films, and PET-MAD relaxed them, and then, with every mass set to 25 u, melted the middle of the stack at 5000 K, held it at 3200 K for 4.5 ps, cooled it to 1400 K in 9 ps and then to 100 K, and relaxed it. r²SCAN in our DFT code at 500 eV (PAW, Γ point, dipole correction) then relaxed it for up to 12 steps, towards 0.12 eV/Å. Atoms tagged 0 stayed where the potentials put them, and those tagged 2 moved as one body. The undoped stacks' and crystalline oxides' values were calculated beforehand in our DFT code, with the same PAW files. A threshold shift is the vacuum step of a blank, which is the same stack with a layer of HfO₂, less this stack's. The learned potential is poor for open 4f shells, so it melted La in place of Pr, and only the DFT relaxation tells the two apart. There Pr is trivalent, with its 4f electrons held in the core, so their levels are left out of the gap. The blank's layer has as many cations as this one. What HSE06 adds to the blank is taken from a blank with eight. No cell was tested for whether bonds still join the silica to the hafnia.", "check_against_measurements": "At this dose the method failed its check. With La, Al and Y, mean shifts from the blank were 0.165 V off, where predicting no shift gives 0.166, though the three came out in the measured order. From the stack with no layer, which wasn't the check's zero, they were 0.05 V off. The measured values were interpolated or scaled from other doses, and the other elements and quantities are unchecked at this one. No measured shift was compared for Pr. Measured with Ti alone, in other stacks: about +0.25 V for 1 nm of its oxide (Maeng et al., Applied Physics Letters 96, 082905, 2010).", "limits": "There is no silicon channel, gate metal or fixed charge, and the layer was put at the interface by hand. The potentials have no explicit long-range electrostatics. PET-MAD's energies favour large dipoles more than r²SCAN's do, so it probably exaggerates differences between layers. The slab's free faces can set its gap. The melt's height is fixed by an assumed volume for each oxide, which the added thickness mostly repeats.", "note": "This is one small glass. Its step scatters from glass to glass by 0.6 to 1.2 V, depending on the layer, so only the mean of many is a prediction. A state's shares are as our DFT code divides it among the atoms, and another division would give other shares.", "caution": "Some of these results are doubtful; see the notes after them.", "zero_of_the_shifts": "The blank only adds HfO₂ to HfO₂, which should shift nothing, yet its vacuum step lies 0.21 ± 0.05 V from that of the stack with no layer, for an unknown cause. So the zero of these shifts is unsure by about that much, and those from the blank were mostly more negative than the measured ones.", "threshold_shift_of_all_cells_V": {"mean": -0.266, "standard_error": 0.067, "cells": 128, "mean_from_the_stack_with_no_layer": -0.053}, "r2SCAN": {"vacuum_step_hafnia_less_silica_eV": -1.237, "slab_gap_eV": 3.506, "highest_filled_state_shares": {"Si": 0.0, "O": 0.96, "Hf": 0.03, "Pr": 0.01, "Ti": 0.0}, "lowest_empty_state_shares": {"Si": 0.01, "O": 0.22, "Hf": 0.02, "Pr": 0.0, "Ti": 0.75}, "threshold_shift_V": -0.722, "largest_force_left_eV_per_angstrom": 0.102, "dopants": {"Pr": {"effective_coordination_number": 3.94, "oxygen_bond_angstrom": 2.34, "share_of_its_oxygens_on_Si": 0.33, "share_of_its_oxygens_on_Hf": 0.89}, "Ti": {"effective_coordination_number": 4.28, "oxygen_bond_angstrom": 1.86, "share_of_its_oxygens_on_Si": 0.62, "share_of_its_oxygens_on_Hf": 0.25}}, "Si_O_Si_bridges": 43, "oxygens_on_one_Si": 10, "O_O_bonds": 0}, "structure_from_the_learned_potentials": {"cell_angstrom": [10.5, 10.5, 28.0], "elements": "Si Si Si O Si O Si O O O O Si Si Si Si O O Si O Si Si O O Si O Si O O Si O O Si O Si O Si Si O Si Si Si O O O O O O O O Si O O O O Si O O O O O O O O O O O O O O O O O O Hf Hf O O O O O O O O O Hf O O O O O O O O Hf O O O Hf O Hf O O Hf O Hf Hf Hf O O O Hf O O Hf Hf O O Hf O O Hf Hf O O O Hf Hf O O Hf Hf O Hf O O O O Hf Hf O O Hf O O O O O O Pr Ti O O Pr Ti O", "tags": "10111100011101110101110110100110100001000111000001010100100100000101011121111211211122212221211122121122112222222211222211212111121121211212122111111111111", "positions_angstrom": [[4.828, 8.544, 12.793], [4.583, 10.281, 6.244], [4.411, 6.751, 10.702], [0.469, 10.02, 12.915], [9.846, 9.136, 12.085], [8.205, 3.928, 10.212], [7.96, 3.932, 8.63], [3.571, 0.845, 5.486], [2.392, 4.998, 7.748], [5.148, 1.613, 14.637], [5.758, 6.764, 9.799], [8.529, 5.156, 11.224], [2.43, 1.911, 6.003], [4.507, 1.002, 13.305], [5.024, 1.685, 10.538], [3.663, 0.751, 10.183], [4.439, 0.126, 7.847], [5.972, 5.923, 12.924], [9.932, 1.533, 7.502], [9.547, 7.407, 14.592], [8.097, 0.997, 11.243], [4.646, 5.711, 11.964], [4.771, 2.489, 9.025], [1.242, 0.846, 13.552], [6.543, 1.094, 10.664], [3.667, 1.329, 8.649], [3.145, 6.343, 9.833], [2.744, 3.464, 5.575], [8.448, 7.494, 6.801], [9.41, 7.883, 13.024], [0.684, 2.12, 12.732], [3.612, 7.319, 6.531], [5.862, 5.138, 14.352], [7.721, 10.218, 6.063], [0.664, 5.128, 5.882], [2.115, 6.365, 8.58], [6.062, 6.389, 8.27], [9.786, 1.831, 18.936], [2.249, 4.91, 6.123], [8.604, 1.15, 8.356], [9.87, 1.815, 5.899], [7.256, 5.368, 12.158], [10.266, 8.604, 10.601], [8.793, 6.476, 10.324], [9.361, 3.34, 5.561], [0.924, 1.578, 5.434], [7.606, 2.42, 8.171], [9.434, 7.773, 8.079], [8.337, 8.736, 5.761], [9.911, 7.368, 9.575], [4.711, 6.505, 7.41], [8.606, 6.098, 14.907], [7.852, 10.403, 7.675], [8.441, 10.006, 11.938], [9.651, 4.77, 6.305], [9.295, 4.494, 7.878], [0.699, 6.448, 9.311], [6.132, 10.405, 5.717], [3.072, 6.178, 5.475], [9.774, 4.694, 12.131], [4.128, 8.732, 5.945], [7.008, 7.414, 7.495], [8.808, 6.131, 5.971], [6.715, 4.896, 8.259], [2.352, 7.602, 7.541], [9.327, 8.748, 15.479], [8.712, 0.802, 5.319], [0.444, 3.998, 14.562], [2.51, 1.845, 7.63], [9.012, 0.964, 9.898], [7.075, 3.674, 16.976], [8.27, 3.478, 14.497], [8.555, 1.709, 22.607], [3.19, 7.064, 18.538], [8.483, 0.074, 18.465], [9.808, 6.75, 17.139], [6.883, 6.639, 17.338], [8.525, 3.46, 20.653], [1.012, 1.266, 15.134], [9.724, 8.695, 18.992], [0.87, 8.695, 22.681], [6.373, 8.9, 15.32], [2.091, 1.43, 18.179], [3.978, 5.185, 18.929], [4.679, 5.197, 21.137], [8.558, 8.701, 22.617], [8.522, 10.448, 20.661], [3.648, 8.191, 13.798], [5.799, 3.45, 20.841], [3.309, 1.702, 22.619], [8.528, 6.959, 20.652], [7.179, 1.746, 18.842], [0.555, 6.953, 20.852], [3.272, 3.334, 18.436], [2.885, 0.784, 13.424], [9.818, 3.55, 16.958], [3.31, 8.692, 22.607], [7.269, 6.95, 22.233], [4.122, 7.402, 16.741], [9.935, 5.205, 21.138], [4.696, 2.126, 12.086], [4.407, 3.1, 16.831], [7.263, 3.455, 22.233], [3.276, 6.931, 20.659], [8.418, 7.04, 18.513], [3.34, 10.354, 18.549], [9.935, 8.7, 21.15], [3.269, 10.454, 20.662], [3.27, 3.441, 20.653], [3.308, 5.188, 22.613], [9.936, 1.703, 21.145], [0.868, 1.703, 22.676], [0.866, 5.203, 22.671], [7.266, 10.452, 22.241], [0.382, 8.564, 17.158], [1.818, 3.68, 17.037], [0.547, 3.453, 20.855], [2.02, 10.448, 22.251], [6.12, 8.698, 22.665], [0.548, 10.45, 20.867], [8.472, 3.398, 18.49], [5.882, 1.72, 17.264], [6.114, 5.201, 22.662], [4.506, 1.736, 19.019], [8.556, 5.209, 22.604], [0.56, 5.193, 16.194], [5.865, 8.408, 17.088], [0.584, 6.9, 14.858], [10.134, 0.017, 17.221], [2.018, 6.944, 22.244], [2.672, 7.444, 15.292], [4.843, 10.43, 17.198], [4.678, 1.702, 21.143], [1.989, 8.848, 18.585], [6.116, 1.708, 22.666], [1.706, 6.609, 17.304], [4.54, 8.602, 19.032], [4.686, 8.696, 21.14], [0.502, 1.842, 17.022], [5.794, 10.452, 20.857], [7.555, 0.694, 16.643], [2.019, 3.449, 22.242], [5.801, 6.947, 20.842], [9.186, 5.189, 19.084], [8.457, 1.987, 12.436], [6.108, 7.552, 13.022], [1.842, 9.097, 15.95], [4.275, 8.254, 11.293], [3.202, 3.409, 14.849], [7.419, 4.714, 15.376], [7.3, 8.949, 18.427], [5.291, 10.113, 12.904], [7.668, 10.379, 14.526], [9.826, 3.301, 13.288], [2.599, 5.421, 15.166]]}, "structure_after_r2SCAN": {"cell_angstrom": [10.5, 10.5, 28.0], "elements": "Si Si Si O Si O Si O O O O Si Si Si Si O O Si O Si Si O O Si O Si O O Si O O Si O Si O Si Si O Si Si Si O O O O O O O O Si O O O O Si O O O O O O O O O O O O O O O O O O Hf Hf O O O O O O O O O Hf O O O O O O O O Hf O O O Hf O Hf O O Hf O Hf Hf Hf O O O Hf O O Hf Hf O O Hf O O Hf Hf O O O Hf Hf O O Hf Hf O Hf O O O O Hf Hf O O Hf O O O O O O Pr Ti O O Pr Ti O", "tags": "10111100011101110101110110100110100001000111000001010100100100000101011121111211211122212221211122121122112222222211222211212111121121211212122111111111111", "positions_angstrom": [[4.64, 8.611, 12.81], [4.583, 10.281, 6.244], [4.388, 6.836, 10.666], [0.261, 10.054, 12.896], [9.676, 9.141, 12.032], [8.147, 3.944, 10.223], [7.96, 3.932, 8.63], [3.571, 0.845, 5.486], [2.392, 4.998, 7.748], [4.899, 1.707, 14.679], [5.746, 6.826, 9.781], [8.449, 5.204, 11.206], [2.43, 1.911, 6.003], [4.282, 1.099, 13.334], [4.935, 1.712, 10.563], [3.595, 0.772, 10.18], [4.439, 0.126, 7.847], [5.868, 6.012, 12.882], [9.932, 1.533, 7.502], [9.189, 7.474, 14.431], [7.985, 0.973, 11.218], [4.574, 5.783, 11.908], [4.771, 2.489, 9.025], [1.014, 0.868, 13.57], [6.437, 1.101, 10.688], [3.667, 1.329, 8.649], [3.142, 6.364, 9.814], [2.744, 3.464, 5.575], [8.448, 7.494, 6.801], [9.208, 7.812, 12.831], [0.554, 2.187, 12.74], [3.612, 7.319, 6.531], [5.72, 5.189, 14.265], [7.721, 10.218, 6.063], [0.664, 5.128, 5.882], [2.115, 6.365, 8.58], [6.062, 6.389, 8.27], [9.242, 2.087, 18.803], [2.249, 4.91, 6.123], [8.604, 1.15, 8.356], [9.87, 1.815, 5.899], [7.173, 5.494, 12.115], [10.194, 8.654, 10.563], [8.77, 6.476, 10.273], [9.361, 3.34, 5.561], [0.924, 1.578, 5.434], [7.606, 2.42, 8.171], [9.434, 7.773, 8.079], [8.337, 8.736, 5.761], [9.902, 7.378, 9.568], [4.711, 6.505, 7.41], [8.365, 6.106, 14.839], [7.852, 10.403, 7.675], [8.262, 9.985, 11.904], [9.651, 4.77, 6.305], [9.295, 4.494, 7.878], [0.702, 6.468, 9.324], [6.132, 10.405, 5.717], [3.072, 6.178, 5.475], [9.656, 4.717, 12.151], [4.128, 8.732, 5.945], [7.008, 7.414, 7.495], [8.808, 6.131, 5.971], [6.715, 4.896, 8.259], [2.352, 7.602, 7.541], [8.89, 8.876, 15.183], [8.712, 0.802, 5.319], [0.11, 3.987, 14.621], [2.51, 1.845, 7.63], [8.95, 0.962, 9.912], [6.545, 3.825, 16.831], [8.009, 3.387, 14.402], [7.959, 1.961, 22.514], [2.66, 7.283, 18.445], [7.955, 0.311, 18.348], [9.308, 7.058, 17.037], [6.341, 6.867, 17.374], [7.929, 3.712, 20.56], [0.742, 1.384, 15.125], [9.198, 8.982, 18.894], [0.275, 8.947, 22.588], [5.889, 9.062, 15.28], [1.531, 1.646, 18.09], [3.459, 5.412, 18.848], [4.084, 5.449, 21.044], [7.963, 8.953, 22.524], [7.926, 10.7, 20.568], [3.388, 8.236, 13.717], [5.204, 3.703, 20.748], [2.714, 1.954, 22.526], [7.932, 7.211, 20.559], [6.63, 1.958, 18.697], [-0.041, 7.206, 20.759], [2.758, 3.561, 18.336], [2.666, 0.846, 13.452], [9.216, 3.835, 16.852], [2.715, 8.944, 22.514], [6.673, 7.202, 22.141], [3.618, 7.587, 16.677], [9.339, 5.457, 21.046], [4.551, 2.177, 12.092], [3.821, 3.252, 16.694], [6.668, 3.707, 22.14], [2.68, 7.183, 20.566], [7.914, 7.301, 18.432], [2.827, 10.609, 18.46], [9.339, 8.952, 21.057], [2.674, 10.706, 20.57], [2.675, 3.694, 20.561], [2.713, 5.44, 22.52], [9.34, 1.955, 21.053], [0.273, 1.955, 22.583], [0.27, 5.455, 22.578], [6.671, 10.704, 22.148], [-0.091, 8.824, 17.032], [1.234, 3.895, 17.043], [-0.048, 3.705, 20.762], [1.424, 10.701, 22.158], [5.524, 8.95, 22.572], [-0.047, 10.702, 20.774], [7.896, 3.634, 18.402], [5.352, 1.905, 17.059], [5.518, 5.454, 22.57], [3.956, 1.965, 18.922], [7.96, 5.461, 22.511], [0.05, 5.418, 16.143], [5.342, 8.613, 17.031], [0.212, 6.986, 14.744], [9.614, 0.247, 17.046], [1.423, 7.197, 22.151], [2.271, 7.548, 15.163], [4.302, 10.641, 17.09], [4.083, 1.954, 21.05], [1.47, 9.103, 18.409], [5.521, 1.96, 22.573], [1.197, 6.769, 17.244], [3.981, 8.852, 18.951], [4.091, 8.948, 21.048], [-0.035, 2.098, 16.947], [5.199, 10.704, 20.764], [7.082, 0.899, 16.52], [1.423, 3.701, 22.149], [5.205, 7.199, 20.75], [8.646, 5.431, 18.983], [8.338, 1.946, 12.424], [5.943, 7.64, 13.056], [1.342, 9.191, 15.733], [4.21, 8.332, 11.261], [2.509, 3.447, 14.779], [7.194, 4.66, 15.271], [6.771, 9.21, 18.345], [5.067, 10.205, 12.924], [7.287, 10.501, 14.453], [9.596, 3.29, 13.257], [2.179, 5.548, 15.127]]}, "notes_on_the_results": {"known_limit": "Where our DFT code holds a lanthanide's 4f shell in the core, it uses pslibrary's PAW files with an added f projector. That projector was set by agreement with VASP, so a repeat in VASP isn't wholly independent. "}, "run_times": ["melt and quench of 2 cells with the learned potential PET-MAD, 64 runs (155 atoms): 2,982 to 7,378 s each on 4 vCPUs (AMD EPYC, Intel Xeon).", "r²SCAN relaxation in our DFT code, 128 runs (155 atoms): 131 to 1,157 s each on 16 vCPUs (AMD EPYC, Intel Xeon).", "HSE06 single point in our DFT code, 4 runs (155 atoms): 582 to 663 s each on 16 vCPUs (AMD EPYC)."]}